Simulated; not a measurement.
{"formula": "CrNi3Pd", "space_group": "P-1", "property": "magnetic ground state among collinear orders", "method": {"name": "r²SCAN", "program": "dft", "known_error": "On metals of V to Ni other than oxides and halides in our tests, it told rightly whether a magnet has a net moment or is an antiferromagnet in 82 of 96, made strong magnets' net moments 14% too large on average, and gave moments to 13 of 22 that have no magnetic order. Its competing phases and elements may have used any of our builds. Put on one zero, their energies agreed within 0.13 meV per atom in nine of ten, but about one magnetic run in fifty ended in another state."}, "notes": ["The moments are spins alone, and a site's is that within a sphere whose radius is about 0.4 of its atom's shortest bond.", "A label such as Ni1 counts that element's sites, in the structure's order.", "Moments that are too large can reverse the polarisation's sign, as they do in iron.", "r²SCAN puts the magnetic metals Cr, Fe and Co too low in energy beside many of their compounds, so one that has been made can seem unstable, most of all where that element is among its competing phases.", "In our tests r²SCAN made most magnetic metals' net moments too large, a few by over half. A weak moment can be several times too large, and even a large one may not be real."], "caution": "Some of these results are doubtful; see the notes after them.", "values": {"magnetic_order": "ferrimagnetic", "kind_of_order_is_decided_in_this_method": false, "net_moment_μB_per_formula_unit": 1.66, "magnetisation_T": 0.32, "site_moments_μB": {"Cr": [2.72, -2.75], "Ni1": [0.55, 0.49], "Ni2": [0.68, 0.6], "Ni3": [0.62, 0.53], "Pd": 0.13}, "spin_polarisation_at_fermi_level_percent": -40, "list_of_orders": [{"order": "the ground state's order (spins opposed in all of the Cr–Cr pairs at 2.68 Å, half at 3.51 Å and all at 4.57 Å)", "energy_meV_per_magnetic_atom": -20}, {"order": "spins opposed in all of the Cr–Cr pairs at 2.68 Å, all at 3.51 Å and none at 4.57 Å", "energy_meV_per_magnetic_atom": -18.3}, {"order": "spins opposed in all of the Cr–Cr pairs at 2.68 Å, all at 3.51 Å and all at 4.57 Å", "energy_meV_per_magnetic_atom": -16.8}, {"order": "spins opposed in all of the Cr–Cr pairs at 2.68 Å, none at 3.51 Å and all at 4.57 Å", "energy_meV_per_magnetic_atom": -15.2}, {"order": "parallel spins", "energy_meV_per_magnetic_atom": 0}]}, "structure": {"cell": {"a": 4.461, "b": 5.197, "c": 5.679, "alpha": 103.28, "beta": 96.6, "gamma": 107.23}, "sites": [["Cr", "2i", 0.206, 0.1559, 0.4112], ["Ni", "2i", 0.2081, 0.6533, 0.4144], ["Ni", "2i", 0.4025, 0.5492, 0.7972], ["Ni", "2i", 0.4075, 0.0508, 0.7936], ["Pd", "2i", 0.0005, 0.7483, 0.9989]], "relaxed_in": "r²SCAN", "starting_structure": "a calculated one from the Alexandria database"}, "ground_state": {"method": "r²SCAN", "program": "dft", "energy_above_hull_meV_per_atom": 119}, "notes_on_the_results": {"notes": ["By their coarse meshes of k-points, the list's energies can be several meV off.", "The polarisation is averaged over about 0.1 eV, and is negative since it favours the minority spin.", "The magnetic order is undecided, since the lowest states are too close to rank with confidence. One of them has opposed spins and no net moment, and the values are for another. Spins are opposed in half of the Cr–Ni2 pairs at 2.49 Å and in half of the Cr–Ni3 pairs at 2.49 Å.", "This is the lowest state found from 18 collinear starts. The list's distances and energies, per magnetic atom, are from rougher runs with fewer k-points, on the structure relaxed from parallel spins. With the two compared states relaxed and with the full k-points, this state lies 27 meV per magnetic atom below parallel spins. The list leaves out further states, from −13.2 up. The atoms that count as magnetic here are all of the Cr and 5/6 of the Ni.", "By our own fit to the orders' energies, the couplings compete. So a non-collinear order, which this search leaves out, is likely to be lower.", "In its magnetic order, a distortion shifts atoms by up to 0.01 Å, which is averaged out in the structure that is given."]}}